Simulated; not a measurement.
{"formula": "Sr4Sb3", "space_group": "I-43d", "property": "orbital make-up of the electronic states", "method": {"name": "r²SCAN+rVV10, with Löwdin's projections of the states", "program": "our DFT code", "known_error": "In our tests on 61 crystals, our DFT code and VASP agreed within 0.05 eV on a centre and 1 point on a share nine times in ten, but another choice of orbitals often changes a share by 10 to 60% of itself, and typically moves a centre by 0.1 eV, or by 0.3 for an early metal's d and 0.7 for a metal's p."}, "notes": ["Our DFT code projects the states on free atoms' orbitals, made orthogonal by Löwdin's method, and our own script averages over energy, so counts and shares are approximate.", "A shell's centre is the mean energy of the middle 80% of its filled states, over all its element's atoms, and its marks are the means around their 10% and 90% points. Its count includes its share of the bonds, so a formally empty shell has one too.", "Energies are from the Fermi level, and states are counted down to −17 eV. A shell may have gaps between its marks, so its centre is a mean and needn't be a level. Weight in a distant band can pull a mark far out, and the centre too.", "Densities of states are of both spins, and are converged to about 5%, except beside narrow peaks and in dips. Those at the Fermi level are averaged over about 0.1 eV, so beside a steep edge they take in its tail.", "The rest of the states lies in shells that aren't named, such as most elements' outer s, or in no orbital, as between the atoms. Most metals' empty p shells aren't projected on, so their neighbours' counts and shares take in part of that weight.", "The empty d shell of Sr is projected on for the shares, and not for the counts.", "The d shell of Sr is wide enough to take in part of the neighbours' states, so its weight at the Fermi level can be too high.", "These states are calculated without spin–orbit coupling, which would split Sb 5p."], "caution": "The crystal's structure or ground state is in some doubt; see the notes after the results.", "structure": {"cell": {"a": 9.945}, "sites": [["Sr", "16c", 0.0731, 0.0731, 0.0731], ["Sb", "12a", 0.375, 0, 0.25]], "relaxed_in": "r²SCAN+rVV10", "starting_structure": "a calculated one, made by putting other elements into a structure from the Materials Project or the Crystallography Open Database and relaxing it with the learned potential PET-OMat"}, "values": {"filled_shells": {"Sb 5s": {"electrons_per_atom": 1.8, "centre_eV": -7.94, "lower_mark_eV": -8.2, "upper_mark_eV": -7.5}, "Sb 5p": {"electrons_per_atom": 4.8, "centre_eV": -1.0, "lower_mark_eV": -2.1, "upper_mark_eV": -0.2}}, "states_at_the_fermi_level_per_eV_per_atom": 0.84, "mean_states_per_eV_per_atom_in_ranges_from_the_fermi_level": {"−1.5 to 0 eV": 1.12, "−0.3 to 0 eV": 0.98, "0 to 0.3 eV": 0.41, "0 to 1.5 eV": 0.096}, "shares_at_the_fermi_level_percent": {"Sb 5p": 74, "Sr 4d": 23, "the rest": 3}, "states_at_the_fermi_level_per_eV_per_atom_of_its_element": {"Sr 4d": 0.34, "Sb 5s": 0.008, "Sb 5p": 1.45}}, "ground_state": {"method": "r²SCAN+rVV10", "program": "our DFT code", "energy_above_hull_meV_per_atom": 30, "magnetic_order": "none"}, "notes_on_the_results": {"notes": ["Within 1.5 eV of the Fermi level the density of states, per eV and atom and averaged over about 0.1 eV, is highest (1.68) at −0.35 eV. It stays above half of that from −0.72 to −0.18 eV. Within 1.5 eV of the Fermi level it is lowest (0.000) at +1.35 eV.", "The remaining notes are on the crystal's structure and ground state.", "The crystal lies 30 meV per atom above another structure of this formula, one from OQMD in space group Pbam.", "Spin–orbit coupling takes the ground state's density of states at the Fermi level from 0.84 to 0.61 per eV per atom. So large a change may come from a sharp peak, and is then unreliable."]}, "run_times": {"this_property": ["Our DFT code, r²SCAN+rVV10 single point with density of states, 2 runs (14 atoms, 5×5×5 k-mesh, 10×10×10 k-mesh for the density of states): 33 to 57 s each on 16 vCPUs.", "Of these, the runs added for the analysis of the shells (methods run: r²SCAN+rVV10) used 15 vCPU-minutes.", "Of these, the runs added for the analysis of the Fermi level (methods run: r²SCAN+rVV10) used 8.8 vCPU-minutes.", "A calculation may also rest on runs that weren't added for it."]}}